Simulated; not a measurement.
{"formula": "Ba6RhAs2Cl3", "space_group": "C2/m", "property": "Bader charges", "method": {"name": "r²SCAN+rVV10, with Bader's analysis of the density", "program": "our DFT code", "known_error": "In our tests on over 100 crystals, our DFT code's and VASP's mean charges of an element differed by 0.01 e in the median, and by about 0.3 e at most, in perchlorates, where our DFT code's match a calculation with all the electrons."}, "notes": ["A Bader charge is not an oxidation state: in a salt it's usually smaller, and in an alloy it also counts how the atoms share the space.", "Our own script averages the atoms' charges, and gives any maximum of the density on a bond between two like atoms of a non-metal or metalloid to those atoms.", "The remaining notes are on the crystal's structure and ground state.", "In our tests on compounds of Rh, Ir, Pd, Pt or Au with oxygen or a halogen, the gap in r²SCAN+rVV10 was typically 30 to 50% narrower than HSE06's, which may itself be too wide."], "values": {"mean_charges_e": {"Ba": 1.31, "Rh": -1.58, "As": -1.83, "Cl": -0.88}, "mean_basin_volumes_Å3": {"Ba": 29.8, "Rh": 38.4, "As": 44.9, "Cl": 36.4}}, "structure": {"cell": {"a": 8.011, "b": 13.876, "c": 7.953, "beta": 109.65}, "sites": [["Ba", "4i", 0.2448, 0, 0.7763], ["Ba", "8j", 0.2356, 0.1602, 0.2261], ["Rh", "2a", 0, 0, 0], ["As", "4g", 0, 0.3333, 0], ["Cl", "2d", 0, 0.5, 0.5], ["Cl", "4h", 0, 0.1675, 0.5]], "relaxed_in": "r²SCAN+rVV10", "starting_structure": "a calculated one from the Alexandria database"}, "ground_state": {"method": "r²SCAN+rVV10", "program": "our DFT code", "energy_above_hull_meV_per_atom": 0, "magnetic_order": "none"}, "run_times": {"this_property": ["Our DFT code, r²SCAN+rVV10 single point with Bader charges (12 atoms, 96 k-points): 22 s on 16 vCPUs (Intel Xeon)."]}}